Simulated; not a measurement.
{"formula": "InNF", "space_group": "C2/m", "property": "point defect", "of": {"defect": "F vacancy"}, "method": {"name": "r²SCAN+rVV10 supercell at one k-point, searched from several starting structures in PBEsol, corrected for its size, and set against HSE06's band edges", "program": "VASP 6.6.1, with our DFT code for the band edges and the permittivity, and pydefect 0.10.1 for the correction", "known_error": "Seven anion vacancies' levels were 0.6 eV from measured ones on average; formation energies were 0.5 eV off for Schottky and Frenkel pairs, nearly all in halides, and a like calculation of neutral oxygen vacancies was 0.8 eV off."}, "notes": ["Only the nearest neighbours are listed, so longer bonds may be left out.", "The remaining notes are on the crystal's structure and ground state.", "The gap in r²SCAN+rVV10 is typically 20 to 30% too narrow, by our tests."], "caution": "Some of these results are doubtful; see the notes after them.", "structure": {"cell": {"a": 5.282, "b": 4.841, "c": 9.997, "beta": 102.45}, "sites": [["In", "4i", 0.1299, 0, 0.3362], ["N", "4g", 0, 0.3869, 0], ["F", "4i", 0.2563, 0, 0.5692]], "relaxed_in": "r²SCAN+rVV10", "starting_structure": "a calculated one from the Alexandria database"}, "values": {"stable_charges": null, "transition_levels": null, "formation_energy_with_fermi_level_at_valence_band_top_eV": null, "formation_energy_with_fermi_level_in_mid_gap_eV": null}, "ground_state": {"method": "r²SCAN+rVV10", "program": "our DFT code", "energy_above_hull_meV_per_atom": 143, "magnetic_order": "none"}, "notes_on_the_results": {"notes": ["By its imaginary polar vibration the perfect crystal would distort at 0 K, and these numbers are for the undistorted form.", "Charges from +3 to −1 were calculated, in a supercell of 48 atoms whose images lie 10.3 Å apart. There, at one mean-value k-point, away from Γ, VASP relaxed eleven defect structures with PBEsol, and then, with r²SCAN+rVV10, the best at each charge that the defect held. A relaxation stops, often at its first step in the second functional, once it is predicted to gain under 4 meV more in the first or 8 meV in the second, and that gain is counted. One that runs out of steps may have up to 50 meV left. The size correction (after Kumagai and Oba) uses a static permittivity taken as 4 to over 200 by axis. In our DFT code's perturbation theory with r²SCAN a polar vibration is imaginary, at 36i cm⁻¹, so the crystal has no static permittivity of its own, and that vibration is taken as real and very soft.", "The band edges are HSE06's, by our DFT code, 2.2 eV apart. Aligned by the mean electrostatic potential, HSE06's valence-band top lies 0.09 eV below r²SCAN+rVV10's, and its conduction-band bottom 0.29 eV above r²SCAN+rVV10's, whose gap is 1.85 eV with the supercell's settings. Unless it is said below, a deep level stays put while those edges move, so its depth changes by that edge's shift.", "The defect's levels aren't settled, since at a charge of +3, +2, 0 and −1 the whole cell rearranged. Started from the same rearrangement, the perfect supercell falls by 0.28 eV in PBEsol, so at the search's rough settings the crystal itself isn't stable.", "The study goes on without counting those runs of the defect, so none of the numbers below is settled. That leaves no calculated state at a charge of +3, +2, 0 and −1, though one there may be stable. It may lie far lower, so any formation energy below may be far too high, and any charge beyond those that were calculated is a guess. Started from the distortion around one of the defect's states, the perfect supercell falls by 0.27 eV in PBEsol, and each state's energy may hold a gain of that kind. As the Fermi level rises through the gap, the defect's charge goes from +1 to 0. (+1/0) isn't settled: at a charge of 0, not every starting structure settled in the search for a distortion that traps its electron. It isn't known whether the defect can turn negative.", "At a charge of +1, one F atom nearby moves 1.2 Å, to lie between two empty sites, and then has 3 In at 2.28 to 2.37 Å, while 3 other F atoms move 0.6 to 1.0 Å.", "Formation energy, not settled: 0.20 eV with the Fermi level in mid-gap (−0.91 eV at the valence-band top and 1.30 eV or less at the conduction-band bottom), with a chemical potential, counted from the element at 0 K, of −3.69 eV for F, in equilibrium with solid InN from the Materials Project and solid InF₃ (structure by analogy). By these energies the crystal can't form from F₂ and N₂ at 1000 K and 1 bar (−1.09 eV for F and −1.03 eV for N), so, of the growths that its competing phases allow, the one that needs the least of those gases is taken, whether or not it is the best. Where the energy is below zero, the defect would form until it had moved the Fermi level. These energies put the crystal 138 meV per atom above its competing phases of other formulas, so it is taken as level with them, which narrows the chemical potentials' range or fixes them.", "At a charge of +3, +2, 0 and −1 at least one starting structure didn't settle, or rearranged the whole cell, and is left out.", "These further numbers aren't settled. States at a charge of +3, 0 and −1 aren't counted, since the whole cell rearranged. If they are counted, then by r²SCAN+rVV10's own states, at +3, +1, 0 and −1, (+3/+1) lies 0.36 eV above the valence-band top, (+1/0) lies 1.04 eV above the valence-band top and (0/−1) lies 0.83 eV below the conduction-band bottom. A rearranged cell's energy may include the 0.28 eV that the perfect supercell gains too. The formation energy in mid-gap is then 0.13 eV, under the conditions of growth that favour the defect most. At a charge of 0 the search for a trapped electron found one that is bound by 0.65 eV, but its atoms hadn't come to rest. The distortion that traps the electron costs 1.03 eV, so that its light would peak at 0.54 eV."]}, "run_times": {"this_property": ["Our DFT code, r²SCAN single point, 2 runs (6 atoms): 4 s (98 k-points) and 7 s (288 k-points) on 4 vCPUs (AMD EPYC).", "Our DFT code, r²SCAN single point with band energies, 3 runs (6 atoms): from 4 s (98 k-points, bands at 39 k-points) to 8 s (147 k-points, bands at 4 k-points) on 4 vCPUs, summing to 20 s.", "Our DFT code, HSE06 single point with band energies (6 atoms, 98 k-points, bands at 5 k-points): 47 s on 16 vCPUs (AMD EPYC).", "Our DFT code, r²SCAN DFPT Γ-point phonons, permittivity and Born charges with their ground state (6 atoms, 120 k-points, further k-points of its own for the field's response): 26 s on 16 vCPUs (Intel Xeon).", "pydefect, finite-size charge corrections, 18 runs: 2 to 10 s each on 4 vCPUs, summing to 87 s.", "Its runs, timed or not, include those on the perfect crystal, and any on an element, but not those behind its hull of competing phases."]}}